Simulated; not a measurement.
{"property": "adsorption energy", "adsorbate": "HCOOH", "adsorbate_name": "formic acid", "adsorbate_formula": "CH2O2", "surface": "a free monolayer of WSe₂", "series": ["Adsorption of HCOOH on layered materials, changing the material"], "definition": "The energy of the slab with one adsorbate, less those of the relaxed clean slab and the free adsorbate, so that a negative one means binding. It has no zero-point, thermal or spin–orbit term.", "method": "Plane-wave PAW DFT, with a dipole correction and Gaussian smearing of 0.01 eV, extrapolated to none. r²SCAN+rVV10 relaxed the slabs at a cutoff of 570 eV with a shifted 2×2 mesh. rev-vdW-DF2, RPBE-D3, HSE06-D3 and ωB97M-V are self-consistent single points on those structures, at 510 eV (570 for ωB97M-V). D3 is the dftd3 library's, with zero damping for RPBE and Becke–Johnson damping for HSE06. The free adsorbate is in a box, at Γ. The DFT code's cutoffs are the middle of a smooth edge, and its single points have its search for lower electronic states. The slab's runs have no spin, and that with the adsorbate was tested for a magnetic state.", "slab": "The sheet has the bulk crystal's lattice, and one atom is held so that it can't drift. Its cell has 32 Se and 16 W, and one adsorbate on one side, which is 0.66 per nm².", "search": "The learned potential PET-MAD with D3 proposed poses from 80 starts and 48 further moves. DFT took a few steps in 10 trials, and went on to relax 4. The search was for the whole molecule, and didn't look for its reactions, whose products may lie much lower. Starts were put in contact, so a barrier may lie between the gas and a structure here.", "known_errors": "Against 9 measured energies of hydrocarbons, N₂ and CO on graphite or graphene, r²SCAN+rVV10 passed our check. It missed them by 0.01 eV on average (3% of their mean), and changes between like cases by 0.02 eV (7%). The other methods' errors in the energies were 6% in rev-vdW-DF2 and 6% in RPBE-D3. No other layered crystal was checked, so this case counts as unchecked. In 76 adsorptions of molecules on silicon and, less often, its oxide and nitride, mostly weak ones, the mean differences from our values corrected to CCSD(T) were 8% (0.05 eV) for r²SCAN+rVV10, 10% for rev-vdW-DF2, 12% for ωB97M-V, 15% for RPBE-D3 and 17% for HSE06-D3. In 70 random cases, two searches that were at least as thorough as this one differed by over 0.05 eV in five (by up to 1.2 eV, or about 50%), and in a sixth only one of them found a minimum with the molecule whole. So a lower structure is missed in a few per cent or more. In 25 cases, 1.3 to 2 times the area moved the energy by 0.02 eV on average (1%), and 0.19 at most. In 27 cases on nine crystalline faces, a slab half as thick again moved it by 0.01 eV on average (1%) and 0.08 at most, but on rutile TiO₂(110) the thickness moved it by up to 0.3 eV (12%).", "adsorption_energy_eV": {"r²SCAN+rVV10": -0.25, "rev-vdW-DF2": -0.21, "RPBE-D3": -0.24, "HSE06-D3": -0.3, "ωB97M-V": -0.25}, "agreement": "The 5 functionals agree on the sign. They span 0.09 eV, or 36% of r²SCAN+rVV10's value.", "in_r²SCAN+rVV10": {"geometry": {"about": "A bond here is a distance within 0.4 Å of the sum of two covalent radii, or 0.3 Å with H.", "binding": "No atom of it is within bonding distance of the surface. It donates 1 hydrogen bond.", "hydrogen_bonds_ang": [{"adsorbate O–H···Se": 2.6}], "height_of_its_lowest_O_over_the_outermost_Se_ang": 2.97, "its_most_changed_bonds_free_and_adsorbed_ang": {"O–H": [[0.97, 0.976]], "C–O": [[1.343, 1.338], [1.197, 1.201]], "C–H": [[1.098, 1.099]]}, "largest_move_in_the_slab_but_for_H_ang": {"W": 0.01}, "shortest_distance_to_its_periodic_images_ang": 10.98}, "parts_of_the_energy_eV": {"straining_the_slab": 0.0, "straining_the_adsorbate": 0.0, "joining_the_two_in_those_shapes": -0.25}, "rVV10's_term_within_the_whole_eV": -0.14, "bader_charges_e": {"net_on_the_adsorbate's_atoms": -0.03, "at_its_closest_bonds_before_and_after": {"adsorbate H (which had bonds to 1 O)": [0.59, 0.59], "surface Se (which had bonds to 3 W)": [-0.59, -0.63]}}, "dipole_of_the_free_adsorbate_debye": 1.55, "shift_of_the_vacuum_level_on_adsorption_eV": -0.04, "vibrations": {"about": "Harmonic and unscaled. The slab is fixed. Modes against the surface are rough, and those under 100 cm⁻¹ aren't listed.", "free_per_cm": [3706, 3030, 1809, 1400, 1300, 1117, 1044, 693, 631], "adsorbed_per_cm": [3576, 3023, 1787, 1402, 1310, 1129, 1045, 719, 639], "change_of_zero_point_energy_on_adsorption_eV": 0.01}, "other_relaxed_structures": [{"binding": "No atom of it is within bonding distance of the surface, and it has no ordinary hydrogen bond.", "energy_from_the_same_zero_eV": -0.23}], "structure": {"about": "In Å, from the slab's nearest atom, with z along the outward normal.", "cell_ang": [[13.2, 0.0, 0.0], [-6.6, 11.431, 0.0], [0.0, 0.0, 20.0]], "adsorbate": ["O -1.43 0.89 3.13", "C -2.08 -0.22 3.51", "O -2.01 -1.29 2.97", "H -0.90 0.66 2.35", "H -2.70 0.00 4.40"], "nearest_atoms_of_the_slab": ["Se 0.00 0.00 0.00", "Se -1.65 2.86 0.01", "Se -1.65 -2.87 0.01", "Se -3.31 0.00 0.01", "W -1.66 0.96 -1.66", "Se 1.65 2.86 0.01", "Se -4.95 -2.86 0.01", "W 1.65 0.96 -1.66", "W -0.01 -1.91 -1.65", "W -3.30 -1.91 -1.66"]}}, "orbital_levels_from_the_vacuum_eV": {"about": "A thin slab's edges differ from a thick crystal's, and may be those of either face. An empty level within 1.2 eV of the vacuum is left out.", "r²SCAN+rVV10": {"clean_slab_over_the_whole_zone": {"highest_filled": -5.35, "lowest_empty": -3.65}, "free_adsorbate": {"highest_filled": -7.23}, "clean_slab_on_the_mesh": {"highest_filled": -5.4, "lowest_empty": -3.58}, "with_the_adsorbate_on_the_mesh": {"highest_filled": -5.36, "lowest_empty": -3.54, "shares_of_those_on_the_adsorbate": [0.0, 0.0]}}, "HSE06": {"clean_slab_over_the_whole_zone": {"highest_filled": -5.48, "lowest_empty": -3.44}, "free_adsorbate": {"highest_filled": -8.21}, "clean_slab_on_the_mesh": {"highest_filled": -5.54, "lowest_empty": -3.36}, "with_the_adsorbate_on_the_mesh": {"highest_filled": -5.5, "lowest_empty": -3.32, "shares_of_those_on_the_adsorbate": [0.0, 0.0]}}}, "runs_below": "They are those on the slab with its adsorbate, and any that ran out of memory. The references' had like inputs, and are left out with their warnings. The first steps were stopped after six on purpose, which the DFT code can call a failure.", "run_times": ["search for poses with the learned potential PET-MAD-S 1.6.0 and D3 (53 atoms): 598 s on 16 vCPUs (AMD EPYC).", "r²SCAN+rVV10 first steps from several poses in the DFT code, 3 runs (53 atoms): 318 to 835 s each on 8 vCPUs (AMD EPYC, Intel Xeon).", "r²SCAN+rVV10 relaxation, 4 runs (53 atoms): 83 to 1,333 s each on 8 vCPUs (AMD EPYC, Intel Xeon).", "r²SCAN+rVV10 forces at displaced structures, for vibrations, in the DFT code (53 atoms): 2,103 s on 8 vCPUs (AMD EPYC).", "r²SCAN+rVV10 single point, 2 runs (53 atoms): 1,397 to 2,251 s each on 8 vCPUs (Intel Xeon).", "rev-vdW-DF2 and RPBE single points (53 atoms): 101 s on 8 vCPUs (Intel Xeon).", "run in the DFT code that needed more memory, 2 runs: 1,513 to 1,602 s each on 8 vCPUs (AMD EPYC, Intel Xeon).", "HSE06 single point (53 atoms): 566 s on 16 vCPUs (AMD EPYC).", "ωB97M-V single point (53 atoms): 3,274 s on 16 vCPUs (Intel Xeon)."]}